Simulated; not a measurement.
{"material": "amorphous Nb₆₅Ti₃₅ oxide", "family": "optical oxide films and glasses", "design": {"base": "Ti", "second": "Nb", "second_percent": 65, "third": null, "third_percent": 0, "fourth": null, "fourth_percent": 0}, "nominal_atomic_percent": {"Nb": 19.55, "O": 69.92, "Ti": 10.53}, "method": "The learned potential PET-MAD-S 1.6 cooled 6 melts of about 102 atoms (starting temperature 3300 to 3700 K) at 73 to 81 K/ps, with its pressure corrected to DFT's, to 45% of their starting temperature, and then to 300 K in a few ps. r²SCAN+rVV10 then relaxed each glass's atoms and volume at 0 K. Springs kept the hot anions from pairing. So fast a quench leaves more disorder than a real glass has, and the composition may really crystallise or unmix. VASP then calculated the cells in r²SCAN+rVV10 at one k-point, without spin. A cell counts as relaxed if no force is over 0.15 eV/Å. A learned potential proposes how the ions follow a strain or a field, and directions in which it slides are pinned. That can leave one cell's modulus a fifth too high. The moduli are Voigt's averages, an upper bound. Neighbours are counted within 1.32 times the cation's usual distance to its three nearest anions, and their means are over the cations. The mean bond length averages each kind of bond's median. The formation energy is from the elements' crystals and molecules, whose runs had their own cutoff and k-meshes, with no correction. The electrons' responses are plain r²SCAN's. The spectrum is of independent electrons on a finer mesh, with the empty bands raised by HSE06's shift. Tauc's line is fitted where α is 30,000 to 200,000 per cm, and no gap is given where it ends well below the cells' lowest transitions. The index is at 633 nm, from ε∞ in a finite field, with that spectrum's dispersion.", "check_against_measurements": {"summary": "Against measurements on dense films and bulk glasses of oxides and oxynitrides, this method's mean error, and its root-mean-square error in a change, were: density 1% low and 5% (45 cases); Young's modulus 18% low and 21% (29 cases); index 1% high and 3% (34 cases); dielectric constant κ 3% low and 37% (76 cases); Tauc gap 13% low and 23% (31 cases, and 1 with no value). Over amorphous materials of all sorts, they were 1% high and 2% for 50 bond lengths, and 1% high and 13% for 53 coordination numbers. No formation energy or thermal conductivity was compared.", "properties": {"density": {"bar": "met", "least_change_taken_as_resolved": "12%"}, "Young's modulus": {"bar": "missed, with an error in a change of 21% (23% among films), against a bar of 11% and 64% for predicting no change", "least_change_taken_as_resolved": "26%"}, "refractive index": {"bar": "missed, with an error in a change of 4.1% among films, against a bar of 3.5% and 19% for predicting no change", "least_change_taken_as_resolved": "7%"}, "dielectric constant κ": {"bar": "missed, with an error in a change of 37% (45% among films), against a bar of 15% and 90% for predicting no change", "least_change_taken_as_resolved": "57%"}, "Tauc gap": {"bar": "missed, with an error in a change of 23%, against a bar of 9% and 39% for predicting no change", "least_change_taken_as_resolved": "26%"}, "mean bond length": {"bar": "missed, with an error in a change of 2.7% among films, against a bar of 2% and 22% for predicting no change", "least_change_taken_as_resolved": "4%"}, "mean coordination number": {"bar": "missed, with an error in a change of 13% (15% among films), against a bar of 10% and 69% for predicting no change", "least_change_taken_as_resolved": "17%"}}}, "density_g_per_cm3": {"mean": 4.209, "standard_error": 0.023, "cells": 6}, "youngs_modulus_gpa": {"mean": 83.434, "standard_error": 4.326, "cells": 6}, "refractive_index": {"mean": 2.248, "standard_error": 0.015, "cells": 4}, "static_dielectric_constant": {"mean": 26.594, "standard_error": 1.827, "cells": 4}, "tauc_gap_ev": {"mean": 4.119, "standard_error": 0.062, "cells": 4}, "mean_coordination": {"mean": 5.587, "standard_error": 0.055, "cells": 6}, "mean_bond_length_angstrom": {"mean": 1.951, "standard_error": 0.007, "cells": 6}, "formation_energy_ev_per_atom": {"mean": -2.983, "standard_error": 0.004, "cells": 6}, "reuss_lower_bound_on_youngs_modulus_gpa": 69.965, "neighbours": {"Nb": {"O": {"number": 5.758, "median_distance_angstrom": 1.973}}, "O": {"Nb": {"number": 1.614, "median_distance_angstrom": 1.973}, "Ti": {"number": 0.787, "median_distance_angstrom": 1.906}}, "Ti": {"O": {"number": 5.266, "median_distance_angstrom": 1.906}}}, "spectrum": {"note": "Near and below the gap it includes the defect states that so fast a quench leaves.", "photon_energy_ev": [3.1, 3.6, 4.1, 4.6, 5.1, 5.6, 6.1, 6.6, 7.1], "epsilon_2": [0.0, 0.0, 0.022, 1.136, 4.167, 6.147, 6.475, 6.006, 5.574]}, "notes_on_the_results": {"remarks": ["Cell 4's response to a field is kept, but is doubtful. ", "HSE06's highest filled and lowest empty levels at Γ, which may be a defect's, lie 4.04, 4.27, 4.21, 4.14 eV apart in the cells. It puts the six levels on each side of the gap 1.10 eV further apart, on average, than r²SCAN does.", "Tauc's line is fitted to the cells' mean r²SCAN spectrum of independent electrons, raised by that much, where α is 30,000 to 200,000 cm⁻¹. α first reaches 10,000 cm⁻¹ at 4.25 eV and 100,000 cm⁻¹ at 4.65 eV.", "The cells' own indices are 2.281, 2.239, 2.211, 2.262, and those cells' mean density is 4.212 g/cm³."]}, "run_times": ["melt and quench on the learned potential PET-MAD-S 1.6 (with VASP's single points, to correct its pressure), 5 runs (100 to 103 atoms): 4,369 to 9,290 s each on 4 vCPUs (AMD EPYC, Intel Xeon).", "r²SCAN+rVV10 relaxation in VASP, 6 runs (100 to 103 atoms): 605 to 2,819 s each on 16 vCPUs (AMD EPYC, Intel Xeon).", "r²SCAN response to a field in VASP, 4 runs (100 to 103 atoms): 2,321 to 4,018 s each on 16 vCPUs (AMD EPYC, Intel Xeon).", "r²SCAN response to a field in VASP (again, by damped steps, as the Born charges had missed their sum rule), 2 runs (103 atoms): 5,253 to 7,002 s each on 16 vCPUs (AMD EPYC).", "r²SCAN+rVV10 force constants in VASP, 4 runs (100 to 103 atoms): 694 to 1,014 s each on 16 vCPUs (AMD EPYC, Intel Xeon).", "r²SCAN+rVV10 elastic constants in VASP, 6 runs (100 to 103 atoms): 1,095 to 3,212 s each on 16 vCPUs (AMD EPYC, Intel Xeon).", "HSE06 levels in VASP, 4 runs (100 to 103 atoms): 288 to 528 s each on 16 vCPUs (AMD EPYC, Intel Xeon).", "r²SCAN optical spectrum in VASP, 4 runs (100 to 103 atoms): 753 to 1,361 s each on 16 vCPUs (AMD EPYC, Intel Xeon).", "melt and quench on the learned potential PET-MAD-S 1.6 (103 atoms): 4,792 s on 4 vCPUs (Intel Xeon).", "r²SCAN response to a field in VASP (again, by damped steps, as the Born charges had missed their sum rule), with no result: 7,841 s on 16 vCPUs (AMD EPYC)."]}